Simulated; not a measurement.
{"formula": "GaNbF6", "space_group": "P312", "property": "Bader charges", "method": {"name": "r²SCAN, with Bader's analysis of the density", "program": "our DFT code", "known_error": "In our tests on over 100 crystals, our DFT code's and VASP's mean charges of an element differed by 0.01 e in the median, and by about 0.3 e at most, in perchlorates, where our DFT code's match a calculation with all the electrons."}, "notes": ["A Bader charge is not an oxidation state: in a salt it's usually smaller, and in an alloy it also counts how the atoms share the space.", "Our own script averages the atoms' charges, and gives any maximum of the density on a bond between two like atoms of a non-metal or metalloid to those atoms.", "The remaining notes are on the crystal's structure and ground state.", "The gap of a halide in r²SCAN is typically 25 to 35% too narrow, by our tests."], "values": {"mean_charges_e": {"Ga": 0.97, "Nb": 3.16, "F": -0.69}, "mean_basin_volumes_Å3": {"Ga": 24.1, "Nb": 8.5, "F": 16.9}}, "structure": {"cell": {"a": 5.3, "c": 5.81}, "sites": [["Ga", "1a", 0, 0, 0], ["Nb", "1d", "1/3", "2/3", 0.5], ["F", "6l", 0.0415, 0.3747, 0.3079]], "relaxed_in": "r²SCAN", "starting_structure": "a calculated one from the Alexandria database"}, "ground_state": {"method": "r²SCAN", "program": "our DFT code", "energy_above_hull_meV_per_atom": 75, "magnetic_order": "none"}, "notes_on_the_results": {"notes": ["The basins leave out 5% of the cell, where the density is under 0.001 electrons per bohr³."]}, "run_times": {"this_property": ["Our DFT code, r²SCAN single point with Bader charges (8 atoms, 7×7×7 k-mesh): 11 s on 4 vCPUs (AMD EPYC)."]}}